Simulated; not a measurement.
{"formula": "Y3Cu4Ge4", "space_group": "Immm", "property": "relaxed structure and formation energy", "method": {"name": "r²SCAN", "program": "dft", "known_error": "On alloys and other crystals with few anions or none in our tests, it missed measured formation enthalpies by 0.05 eV per atom and volumes by 1.5% on average. Its competing phases and elements may have used any of our builds. Put on one zero, their energies agreed within 0.13 meV per atom in nine of ten, but about one magnetic run in fifty ended in another state."}, "notes": ["A learned potential took the relaxation's first steps, and DFT finished it. No distortion of lower symmetry was looked for, except any that an order of spins or orbitals brings, so the crystal may be unstable against one.", "The hull is built from a list of measured and predicted phases of these elements, in the same method. Most of those were relaxed by a learned potential and then loosely by DFT, which in a few left the potential's cell as it was.", "In our tests the cohesive energies of 22 transition metals missed by 0.4 eV per atom on average, and a compound carries its elements' errors in proportion.", "The states at the Fermi level are averaged over about 0.1 eV.", "A label such as Y1 counts that element's sites, in the structure's order.", "A crystal with this formula and space group has been made, but this one began from another, predicted structure, and needn't have the same arrangement of atoms.", "The formation energy is relative to hcp Y (ferromagnetic in r²SCAN, unlike the real metal; the moments lower that metal by about 40 meV per Y atom), fcc Cu and diamond Ge."], "values": {"formation_energy_eV_per_atom": -0.663, "energy_above_hull_meV_per_atom": 26, "cohesive_energy_eV_per_atom": 4.61, "band_gap_eV": 0.0, "states_at_fermi_level_per_eV_per_atom": 0.39, "unenhanced_sommerfeld_coefficient_mJ_per_K2_per_mol_of_atoms": 0.93, "density_g_per_cm3": 6.76, "volume_Å3_per_atom": 18.11, "magnetic_order": "none", "dimensions_of_bonding": 3, "is_polar": false, "nearest_neighbours_Å": {"Cu–Ge": 2.32, "Y–Ge": 3.05, "Y–Cu": 3.08}, "neighbours": {"Y1": "4 Cu at 3.08 Å and 8 Ge at 3.12 Å", "Y2": "6 Ge (4 at 3.05 and 2 at 3.12 Å) and 8 Cu (2 at 3.14, 4 at 3.15 and 2 at 3.19 Å)", "Cu1": "4 Ge at 2.46 Å, 4 Cu at 2.87 Å and 4 Y (2 at 3.14 and 2 at 3.19 Å)", "Cu2": "3 Ge (2 at 2.32 and 1 at 2.34 Å) and 6 Y (2 at 3.08 and 4 at 3.15 Å)", "Ge1": "2 Cu at 2.32 Å, 1 Ge at 2.48 Å and 6 Y at 3.12 Å", "Ge2": "5 Cu (1 at 2.34 and 4 at 2.46 Å) and 4 Y at 3.05 Å"}, "lowest_mixture_of_other_formulas": [{"formula": "YCuGe", "space_group": "P6_3/mmc", "share_of_atoms": 0.545, "formation_energy_eV_per_atom": -0.766, "structure_is_by_analogy": true}, {"formula": "YCu2Ge2", "space_group": "I4/mmm", "share_of_atoms": 0.455, "formation_energy_eV_per_atom": -0.552, "structure_is_from": "the Materials Project"}], "energy_above_that_mixture_meV_per_atom": 5}, "structure": {"cell": {"a": 4.017, "b": 4.087, "c": 24.267}, "sites": [["Y", "2a", 0, 0, 0], ["Y", "4j", 0.5, 0, 0.3503], ["Cu", "4i", 0, 0, 0.2508], ["Cu", "4j", 0.5, 0, 0.096], ["Ge", "4i", 0, 0, 0.4489], ["Ge", "4j", 0.5, 0, 0.1926]], "relaxed_in": "r²SCAN", "before_relaxation": {"source": "a calculated one from the Alexandria database", "space_group": "Immm", "cell": {"a": 4.007, "b": 4.137, "c": 24.533}, "sites": [["Y", "2a", 0, 0, 0], ["Y", "4j", 0.5, 0, 0.3499], ["Cu", "4i", 0, 0, 0.2512], ["Cu", "4j", 0.5, 0, 0.0957], ["Ge", "4i", 0, 0, 0.449], ["Ge", "4j", 0.5, 0, 0.1922]]}}, "notes_on_the_results": {"notes": ["The crystal lies 26 meV per atom above another structure of this formula, one from the Materials Project in space group Immm too but with its atoms arranged differently. That structure has a formation energy of −0.689 eV per atom and 17.5 Å³ per atom, and is listed with 11 atoms in its primitive cell. On its own mesh of k-points, that structure's gap is zero in r²SCAN.", "No lower state came from starting with parallel or opposed spins."]}, "run_times": {"relaxation_and_ground_state": ["The learned potential PET-MAD, first guess at the structure, which DFT may not use (11 atoms): 20 s on 4 vCPUs (Intel Xeon).", "r²SCAN single point, 7 runs (11 atoms): from 13 s (200 k-points, light settings) to 29 s (144 k-points, spin-polarised, light settings) on 4 vCPUs (Intel Xeon), summing to 2.6 min.", "r²SCAN single point, 5 runs: from 11 s (11 atoms, 560 k-points) to 84 s (22 atoms, 72 k-points, spin-polarised, light settings) on 16 vCPUs (Intel Xeon), summing to 3.0 min.", "r²SCAN relaxation, 2 runs (11 atoms): 8 s (200 k-points, 5 steps) and 17 s (560 k-points, 3 steps) on 16 vCPUs (Intel Xeon).", "r²SCAN single point with band energies (11 atoms, 240 k-points, bands at 186 k-points): 13 s on 16 vCPUs (Intel Xeon).", "Together these used 69 vCPU-minutes."]}}